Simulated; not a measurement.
{"formula": "ScTaNb4", "space_group": "P-1", "property": "orbital make-up of the electronic states", "method": {"name": "r²SCAN, with Löwdin's projections of the states", "program": "our DFT code", "known_error": "In our tests on 61 crystals, our DFT code and VASP agreed within 0.05 eV on a centre and 1 point on a share nine times in ten, but another choice of orbitals often changes a share by 10 to 60% of itself, and typically moves a centre by 0.1 eV, or by 0.3 for an early metal's d and 0.7 for a metal's p."}, "notes": ["Our DFT code projects the states on free atoms' orbitals, made orthogonal by Löwdin's method, and our own script averages over energy, so counts and shares are approximate.", "A shell's centre is the mean energy of the middle 80% of its filled states, over all its element's atoms, and its marks are the means around their 10% and 90% points. Its count includes its share of the bonds, so a formally empty shell has one too.", "Energies are from the Fermi level, and states are counted down to −17 eV. A shell may have gaps between its marks, so its centre is a mean and needn't be a level. Weight in a distant band can pull a mark far out, and the centre too.", "Densities of states are of both spins, and are converged to about 5%, except beside narrow peaks and in dips. Those at the Fermi level are averaged over about 0.1 eV, so beside a steep edge they take in its tail.", "The rest of the states lies in shells that aren't named, such as most elements' outer s, or in no orbital, as between the atoms. Most metals' empty p shells aren't projected on, so their neighbours' counts and shares take in part of that weight.", "The d shell of Sc is wide enough to take in part of the neighbours' states, so its weight in the filled states and at the Fermi level can be too high.", "These states are calculated without spin–orbit coupling, which would split Ta 5d."], "structure": {"cell": {"a": 3.32, "b": 5.569, "c": 6.823, "alpha": 111.61, "beta": 88.81, "gamma": 105.11}, "sites": [["Sc", "1a", 0, 0, 0], ["Ta", "1b", 0, 0, 0.5], ["Nb", "2i", 0.3343, 0.6488, 0.17], ["Nb", "2i", 0.3332, 0.6527, 0.6456]], "relaxed_in": "r²SCAN", "starting_structure": "a calculated one from the Alexandria database"}, "values": {"filled_shells": {"Sc 3d": {"electrons_per_atom": 1.8, "centre_eV": -1.33, "lower_mark_eV": -3.0, "upper_mark_eV": -0.2}, "Ta 5d": {"electrons_per_atom": 3.9, "centre_eV": -1.73, "lower_mark_eV": -3.2, "upper_mark_eV": -0.4}, "Nb 4d": {"electrons_per_atom": 4.3, "centre_eV": -1.65, "lower_mark_eV": -3.2, "upper_mark_eV": -0.4}}, "states_at_the_fermi_level_per_eV_per_atom": 1.19, "mean_states_per_eV_per_atom_in_ranges_from_the_fermi_level": {"−1.5 to 0 eV": 1.42, "−0.3 to 0 eV": 1.2, "0 to 0.3 eV": 1.19, "0 to 1.5 eV": 0.8}, "shares_at_the_fermi_level_percent": {"Nb 4d": 58, "Ta 5d": 14, "Sc 3d": 12, "the rest": 15}, "states_at_the_fermi_level_per_eV_per_atom_of_its_element": {"Sc 3d": 0.88, "Ta 5d": 1.01, "Nb 4d": 1.03}}, "ground_state": {"method": "r²SCAN", "program": "our DFT code", "energy_above_hull_meV_per_atom": 102, "magnetic_order": "none"}, "notes_on_the_results": {"notes": ["Within 1.5 eV of the Fermi level the density of states, per eV and atom and averaged over about 0.1 eV, is highest (1.75) at −1.30 eV. It stays above half of that from −1.73 to +0.72 eV, which reaches beyond those 1.5 eV. Within 1.5 eV of the Fermi level it is lowest (0.40) at +1.45 eV."]}, "run_times": {"this_property": ["Our DFT code, r²SCAN single point with density of states (6 atoms, 462 k-points, 3,003-point k-mesh for the density of states): 39 s on 16 vCPUs (AMD EPYC)."]}}